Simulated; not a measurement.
{"formula": "CsAtCl6", "space_group": "R-3m", "property": "spin–orbit splittings at the band edges", "method": {"name": "r²SCAN with spin–orbit coupling", "program": "dft", "known_error": "In our tests on 11 semiconductors with no atom heavier than tellurium, r²SCAN's split-off energies were typically 5% under the measured ones (in Carrier and Wei, arXiv:cond-mat/0403409), while its gaps are usually too narrow, and its spin splittings have had only one test against measurement (Sakano et al., arXiv:1205.3005)."}, "notes": ["The bands, and so the gap, were made self-consistent with spin–orbit coupling, with no atom moved.", "The crystal has an inversion, which with time reversal keeps every level twofold, so no band's spins are split.", "Coordinates of k are in the reciprocal axes of the conventional cell.", "The remaining notes are on the crystal's structure and ground state.", "Nearly all the compounds of At from which the hull is built are copies of like elements' compounds, so a missing competing phase is likelier than usual.", "Spin–orbit coupling, left out unless a result names it, is strong in At. In our r²SCAN tests it raised four astatides' formation energies by 0.2 eV per At atom, lowered KAtF₄'s by as much, and narrowed the astatides' gaps by up to 0.9 eV.", "The gap of a halide in r²SCAN+rVV10 is typically 25 to 35% too narrow, by our tests.", "With spin–orbit coupling a gap in r²SCAN+rVV10 is usually too narrow, so it needn't be nearer the real one than the gap without."], "structure": {"cell": {"a": 9.91, "c": 8.994}, "sites": [["Cs", "3a", 0, 0, 0], ["At", "3b", 0, 0, 0.5], ["Cl", "18h", 0.1194, 0.8806, 0.6679]], "relaxed_in": "r²SCAN+rVV10", "starting_structure": "a guess, made by putting other elements into another crystal's structure, with its cell estimated from like compounds, by learned potentials and a fit to DFT's volumes"}, "values": {"r²SCAN_gap_without_the_coupling_eV": 2.88, "r²SCAN_gap_with_the_coupling_eV": 1.54, "valence_top_at": "Γ", "conduction_bottom_at": "near k = (0, 0, 0.77)", "valence_spin_splitting_meV": 0, "valence_spin_splitting_coefficient_α_eV_Å": 0, "conduction_spin_splitting_meV": 0, "conduction_spin_splitting_coefficient_α_eV_Å": 0}, "ground_state": {"method": "r²SCAN+rVV10", "program": "dft", "energy_above_hull_meV_per_atom": 0, "magnetic_order": "none"}, "notes_on_the_results": {"notes": ["Without the coupling, the conduction edge at the zone-boundary point k = (0.5, 0, 0.5) has three levels within 727 meV. With it, the second pair of levels there lies 1.97 eV higher than the first, and the third 2.40 eV higher. The closest fit to one threefold level has a split-off energy of 2.13 eV. That doesn't count as a value, since levels so far apart may be unrelated, and fit by chance.", "Without the coupling, the valence edge isn't a threefold level that lies clear of the other bands, so it gets no split-off energy."]}, "run_times": {"this_property": ["r²SCAN single point, 2 runs (8 atoms): 3 s (54 k-points) and 12 s (160 k-points) on 4 vCPUs.", "r²SCAN single point with band energies, 4 runs (8 atoms, 54 k-points): from 4 s (bands at 15 k-points) to 14 s (bands at 50 k-points) on 4 vCPUs, summing to 29 s.", "r²SCAN+SOC single point with band energies (8 atoms, 54 k-points, with a search for the band edges over many further k-points): 32 s on 16 vCPUs (AMD EPYC).", "Together these used 11 vCPU-minutes."]}}